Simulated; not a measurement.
{"formula": "Cu2ZnGeS4", "space_group": "I-42m", "property": "core-level shift in X-ray photoemission", "of": {"line": "S 2p", "reference": "2H-TaS₂, in space group 194"}, "method": {"name": "r²SCAN without spin–orbit coupling, with a core electron taken out of one atom in a supercell of 64 atoms, and the valence electrons relaxed (ΔSCF). Our own script subtracts the reference crystal's result", "program": "VASP 6.6.1, with our DFT code and pydefect 0.10.1 for a charged supercell's images", "known_error": "In our tests on 31 lines of mostly covalent crystals with a gap and no oxygen or halogen, it missed the measured shifts by 0.3 eV on average, usually too high, and by about 0.9 in diamond, AlN and ZnS, while in ionic oxides most shifts were about 1 eV too high."}, "notes": ["The hole leaves the supercell charged. The screening part includes a correction of +0.24 eV for its periodic images, with the electrons' permittivity of 7.8 to 8.7 that our DFT code gives in r²SCAN.", "Counted from the valence band's top, as the known error's measurements of such crystals are too, a shift tells as much of that top as of the atom's charge. Counted from the Fermi level, as most spectra are, the line would lie higher by up to that top's real distance from the conduction band. The top is r²SCAN's, whose error differs between kinds of state, so a small shift between two crystals with unlike tops may be the functional's.", "A positive shift is a higher binding energy than the reference's. The initial-state part is from the level's depth in the ground state, and the screening part is positive where the hole is screened less well than in the reference. Satellites, vibrations and surfaces are left out.", "The level's depth is from the crystal's own cell, and the screening part from two runs of the supercell with the same settings, with the hole and without. There the hole's atom is a species of its own, and the others may have softer PAW files.", "The reference was calculated at its measured structure.", "The remaining notes are on the crystal's structure and ground state.", "r²SCAN puts Cu's and Ag's filled d levels too high, so such a compound's gap is typically 0.6 to 1.1 eV too narrow, and can close."], "structure": {"cell": {"a": 5.28, "c": 10.627}, "sites": [["Cu", "4d", 0, 0.5, 0.25], ["Zn", "2a", 0, 0, 0], ["Ge", "2b", 0, 0, 0.5], ["S", "8i", 0.2422, 0.2422, 0.3731]], "relaxed_in": "r²SCAN", "starting_structure": "a calculated one from the Materials Project"}, "values": {"binding_energy_from_the_valence_band_top_eV": 162.41, "binding_energy_shift_eV": 1.6, "initial_state_part_eV": 1.1, "screening_part_eV": 0.49, "counted_from": "the valence band's top", "reference_counted_from": "the Fermi level"}, "ground_state": {"method": "r²SCAN", "program": "our DFT code", "energy_above_hull_meV_per_atom": 0, "magnetic_order": "none"}, "run_times": {"this_property": ["Our DFT code, r²SCAN DFPT permittivity and Born charges with their ground state (8 atoms, 245 k-points, 245-point k-mesh for the density and further k-points of its own for the field's response): 31 s on 16 vCPUs (AMD EPYC).", "pydefect, image-charge correction: 2 s on 4 vCPUs (AMD EPYC).", "Its runs, timed or not, include those on its reference."]}}